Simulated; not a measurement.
{"formula": "Sc5Ge2Bi2", "space_group": "Cmce", "property": "plasma frequency and Fermi velocity", "method": {"name": "r²SCAN", "program": "The DFT code and BoltzTraP2 26.3.1", "known_error": "In our tests on 28 metals, its plasma frequencies missed the measured ones by 13% in the median and were mostly too high, most of all in the magnets Fe and FeSn, at 1.7 and 2.6 times the measured."}, "notes": ["BoltzTraP2 interpolated the bands from 620 irreducible k-points. The sums over the Fermi surface are at 300 K, without spin–orbit coupling. The plasma frequency is Drude's, unscreened. All electrons are taken to have one mean free path λ, which isn't calculated. Correlations that make electrons heavier are left out."], "values": {"plasma_frequency_eV": 1.56, "rms_fermi_velocity_1e5_m_per_s": 1.8, "resistivity_times_mean_free_path_1e-16_ohm_m2": 38.2, "lowest_plasma_frequency_eV": 0.97, "highest_plasma_frequency_eV": 1.8, "resistivity_times_mean_free_path_along_best_axis_1e-16_ohm_m2": 29.0, "resistivity_times_mean_free_path_along_worst_axis_1e-16_ohm_m2": 80.4}, "structure": {"cell": {"a": 14.457, "b": 7.528, "c": 7.542}, "sites": [["Sc", "4a", 0, 0, 0], ["Sc", "16g", 0.1206, 0.1585, 0.3404], ["Ge", "8f", 0, 0.1436, 0.6416], ["Bi", "8d", 0.2061, 0, 0]], "relaxed_in": "r²SCAN", "starting_structure": "a calculated one from the Alexandria database"}, "ground_state": {"method": "r²SCAN", "program": "dft", "energy_above_hull_meV_per_atom": 0, "magnetic_order": "none"}, "notes_on_the_results": {"notes": ["The plasma frequency is 1.80 eV along c, 1.78 along b and 0.97 along a, with a root mean square of 1.56. On their own k-mesh, these sums have 0.66 states per eV and atom at the Fermi level.", "The resistivity times λ is 29.0 × 10⁻¹⁶ Ω m² along c, 31.6 along b and 80.4 along a, with a harmonic mean of 38.2."]}, "run_times": {"this_property": ["r²SCAN single point with band energies, 7 runs (18 atoms, 144 k-points): from 17 s (bands at 42 k-points) to 1.9 min (bands at 320 k-points) on 16 vCPUs, summing to 5.7 min.", "BoltzTraP2, band interpolation and Boltzmann transport, 4 runs (18 atoms, 8 bands): from 3 s (42 irreducible k-points) to 4 s (620 irreducible k-points) on 4 vCPUs (AMD EPYC), summing to 13 s.", "Together these used 91 vCPU-minutes."]}}